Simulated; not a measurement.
{"formula": "Ce6Mg23Si", "space_group": "Fm-3m", "property": "plasma frequency and Fermi velocity", "method": {"name": "r²SCAN", "program": "The DFT code and BoltzTraP2 26.3.1", "known_error": "In our tests on 28 metals, its plasma frequencies missed the measured ones by 13% in the median and were mostly too high, most of all in the magnets Fe and FeSn, at 1.7 and 2.6 times the measured."}, "notes": ["BoltzTraP2 interpolated the bands from 1330 irreducible k-points. The sums over the Fermi surface are at 300 K, without spin–orbit coupling. The plasma frequency is Drude's, unscreened. All electrons are taken to have one mean free path λ, which isn't calculated. Correlations that make electrons heavier are left out.", "These are the figures of the magnetic order that is given, and can change much with that order.", "Where Ce's 4f states lie at the Fermi level, their correlation can make the real velocity and plasma frequency far lower.", "The remaining notes are on the crystal's structure and ground state.", "r²SCAN leaves the 4f electron of trivalent Ce at the Fermi level, which can make an insulator a metal. A partly filled 4f shell has several states in r²SCAN, and a calculation can end in one that is up to 0.1 eV per atom above the lowest.", "r²SCAN can give a metal moments that are too large, or that the real one lacks, and can choose the wrong order."], "caution": "The crystal's structure or ground state is in some doubt; see the notes after the results.", "values": {"plasma_frequency_eV": 1.98, "rms_fermi_velocity_1e5_m_per_s": 2.44, "resistivity_times_mean_free_path_1e-16_ohm_m2": 35.1, "spin_polarisation_of_current_percent": 6}, "structure": {"cell": {"a": 14.574}, "sites": [["Ce", "24e", 0.2962, 0, 0], ["Mg", "4a", 0, 0, 0], ["Mg", "24d", 0, 0.25, 0.25], ["Mg", "32f", 0.122, 0.122, 0.122], ["Mg", "32f", 0.3284, 0.3284, 0.3284], ["Si", "4b", 0.5, 0.5, 0.5]], "relaxed_in": "r²SCAN", "starting_structure": "a measured one from the Crystallography Open Database"}, "ground_state": {"method": "r²SCAN", "program": "dft", "energy_above_hull_meV_per_atom": 0, "magnetic_order": "ferromagnetic", "kind_of_order_is_decided_in_this_method": false}, "notes_on_the_results": {"notes": ["The mean plasma frequency is 1.45 eV for the majority spin and 1.36 eV for the minority spin, which add in squares. In these sums the two spins have 0.41 and 0.24 states per eV and atom, with root-mean-square velocities of 2.24 and 2.75 × 10⁵ m/s. With one relaxation time, the current's spin polarisation is 6%, in favour of the majority spin.", "The remaining notes are on the crystal's structure and ground state.", "The magnetic order is undecided, since the lowest states are too close to rank with confidence."]}, "run_times": {"this_property": ["r²SCAN single point with band energies, 16 runs (30 atoms, 128 k-points, spin-polarised): from 86 s (bands at 10 k-points) to 8.8 min (bands at 444 k-points) on 16 vCPUs (AMD EPYC), summing to 82 min.", "BoltzTraP2, band interpolation and Boltzmann transport, 7 runs (30 atoms): from 6 s (29 bands, 10 irreducible k-points) to 87 s (31 bands, 1,330 irreducible k-points) on 4 vCPUs (AMD EPYC), summing to 2.5 min.", "Together these used 22 vCPU-hours."]}}